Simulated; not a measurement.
{"formula": "RuRhPt", "space_group": "Pmmn", "property": "electric field gradients and quadrupole couplings", "method": {"name": "r²SCAN", "program": "dft", "known_error": "These runs use's own PAW data, which differ from the ground state's."}, "notes": ["The gradients are for atoms at rest. Vzz is the tensor's principal value of largest size. A coupling is the size of eQVzz/h, for the isotope's tabulated quadrupole moment Q (Stone, IAEA, INDC(NDS)-0833, 2021).", "Spin–orbit coupling is left out, which can move the gradients at and beside Pt. In our tests it moved some heavy elements' by next to nothing, and Bi's in Bi₂Se₃ by over half.", "We haven't compared a gradient at Pt with measurement, so the known error doesn't cover it."], "caution": "Some of these results are doubtful; see the notes after them.", "values": {"sites": {"Ru": {"Vzz_1e21_V_per_m2": 1.66, "asymmetry": 0.73, "isotope": "101Ru", "quadrupole_coupling_size_MHz": 18.4, "highest_NQR_line_MHz": 5.1}, "Rh": {"Vzz_1e21_V_per_m2": -0.57, "asymmetry": 0.51}, "Pt": {"Vzz_1e21_V_per_m2": 1.35, "asymmetry": 0.31, "Vzz_axis": "along c (along its bonds to Rh and Ru)"}}}, "structure": {"origin_choice": 2, "cell": {"a": 2.712, "b": 3.825, "c": 8.184}, "sites": [["Ru", "2a", 0.25, 0.25, 0.0746], ["Rh", "2a", 0.25, 0.25, 0.4189], ["Pt", "2a", 0.25, 0.25, 0.7516]], "relaxed_in": "r²SCAN", "starting_structure": "a calculated one from the Alexandria database"}, "ground_state": {"method": "r²SCAN", "program": "dft", "energy_above_hull_meV_per_atom": 28, "magnetic_order": "none"}, "notes_on_the_results": {"notes": ["By Löwdin's projections in the DFT code, Pt's d orbitals hold 8.83 electrons, and dxy + dx²−y² − (dxz + dyz)/2 − dz² is +0.04, with z along the axis of Vzz. These counts move charge from anions to cations, so they compare only between sites with like neighbours, and to about 0.03 electron. A positive imbalance makes Vzz more positive, but uneven p orbitals, which aren't counted, often outweigh it.", "The gradient at Pt is what is left of large parts that cancel.", "At Ru and Rh, a coarser mesh of k-points may change the gradient by up to a quarter, or by 0.04 × 10²¹ V/m² where it is small."]}, "run_times": {"this_property": ["r²SCAN single point with electric field gradients (6 atoms, 4,410 k-points): 78 s on 4 vCPUs (Intel Xeon).", "r²SCAN single point with electric field gradients on a coarser k-mesh as a check (6 atoms, 2,184 k-points): 46 s on 4 vCPUs (Intel Xeon).", "r²SCAN single point (6 atoms, 1,050 k-points): 33 s on 4 vCPUs (Intel Xeon).", "Together these used 10 vCPU-minutes."]}}